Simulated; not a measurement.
{"formula": "Ag2SeO3", "space_group": "P2_1/c", "property": "point defect", "of": {"defect": "interstitial H"}, "method": {"name": "r²SCAN supercell at one k-point, searched from several starting structures in PBEsol, corrected for its size, and set against HSE06's band edges", "program": "VASP 6.6.1, with our DFT code for the band edges and the permittivity, and pydefect 0.10.1 for the correction", "known_error": "Hydrogen's levels were 0.07 eV from measured ones on average in eight semiconductors, though in wide gaps it came out deep where a shallow state is also seen; formation energies were 0.5 eV off for Schottky and Frenkel pairs, nearly all in halides, and a like calculation of neutral oxygen vacancies was 0.8 eV off."}, "notes": ["Charges from +1 to −1 were calculated, in a supercell of 96 atoms whose images lie 11.9 Å apart. There, at one mean-value k-point, away from Γ, VASP relaxed eleven defect structures with PBEsol, and then, with r²SCAN, the best at each charge that the defect held. A relaxation stops, often at its first step in the second functional, once it is predicted to gain under 4 meV more in the first or 8 meV in the second, and that gain is counted. One that runs out of steps may have up to 50 meV left. The size correction (after Kumagai and Oba) uses a static permittivity of 8.4 to 11.7 by axis.", "Only its likeliest places were calculated, so a lower one may have been missed. Only the nearest neighbours are listed, so longer bonds may be left out. HSE06 often makes so wide a gap too narrow, by a few tenths of an eV or, in the widest, by over 2 eV, so levels may lie further from one edge or both than is given, and one just inside the true gap may be missed. The edges' error also passes into the formation energies of charged states, and of those with a shallow or localised carrier.", "The remaining notes are on the crystal's structure and ground state.", "r²SCAN puts Cu's and Ag's filled d levels too high, so such a compound's gap is typically 0.8 to 1.5 eV too narrow, and can close."], "caution": "Some of these results are doubtful; see the notes after them.", "structure": {"cell": {"a": 4.821, "b": 10.358, "c": 6.986, "beta": 89.7}, "sites": [["Ag", "4e", 0.2293, 0.0848, 0.1271], ["Ag", "4e", 0.2217, 0.7492, 0.0965], ["Se", "4e", 0.2515, 0.0924, 0.6578], ["O", "4e", 0.1034, 0.6064, 0.8557], ["O", "4e", 0.2739, 0.5347, 0.313], ["O", "4e", 0.3124, 0.2186, 0.812]], "relaxed_in": "r²SCAN", "starting_structure": "a calculated one from the Materials Project"}, "values": {"host_band_gap_eV": 3.35, "stable_charges": [1, -1], "further_charges_may_be_stable": true, "transition_levels": [{"charges": "+1/-1", "above_valence_band_eV": 2.35, "below_conduction_band_eV": 1.0}], "formation_energy_with_fermi_level_at_valence_band_top_eV": {"+1": -0.56, "-1": 4.14}, "formation_energy_with_fermi_level_in_mid_gap_eV": 1.11, "growth_for_these_energies": {"chemical_potentials_from_elements_at_0_K_eV": {"H": -1.07}, "in_equilibrium_with": ["solid Ag₂Se from the Materials Project", "solid H₂O from the Materials Project"]}}, "ground_state": {"method": "r²SCAN", "program": "our DFT code", "energy_above_hull_meV_per_atom": 0, "magnetic_order": "none"}, "notes_on_the_results": {"notes": ["Aligned by the mean electrostatic potential, HSE06's valence-band top lies 0.82 eV below r²SCAN's, and its conduction-band bottom 0.35 eV above r²SCAN's, whose gap is 2.18 eV with the supercell's settings. Unless it is said below, a deep level stays put while those edges move, so its depth changes by that edge's shift.", "The level (+1/−1) is where those two charges cross, but the charge 0 may be stable between them, since the search for a trapped electron found only one that has at most a quarter of its orbital on any one atom, and whose depth this method can't give. The charge of −1 may not be stable at all, since the state at a charge of 0 may lie lower.", "At a charge of +1, it has 1 O at 0.99 Å. At a charge of −1, it has 3 Ag at 1.73 to 1.84 Å.", "By these energies the crystal can't form from O₂ at 1000 K and 1 bar (−1.10 eV for O), so the growth that needs the least of that gas is taken, whether or not it is the best. From H₂ gas at 1000 K and 1 bar, whatever else that would form, H⁺ costs −0.92 eV with the Fermi level at the valence-band top.", "At a charge of +1 and −1 at least one starting structure didn't settle, or rearranged the whole cell, and is left out.", "These further numbers aren't settled. A state at a charge of 0 isn't counted, since a carrier might trap itself more deeply. If it is counted, then by r²SCAN's own states, at +1, 0 and −1, the metastable (+1/0) lies 0.33 eV below the conduction-band bottom. At a charge of 0 the search for a trapped electron found one that is bound by 0.58 eV, but only 14% of it lies on its leading atom. The distortion that traps the electron costs 0.84 eV, so that its light would peak at 1.93 eV.", "Steam and hydrogen's other gaseous compounds are counted only as solids at 0 K, so in a crystal that hydrogen reduces easily the true formation energy is higher. With the Fermi level less than 0.56 eV above the valence-band top its energy is below zero, so it would form until it had pushed the Fermi level back."]}, "run_times": {"this_property": ["Our DFT code, r²SCAN single point (24 atoms, 36 k-points): 17 s on 4 vCPUs (AMD EPYC).", "Our DFT code, HSE06 single point with band energies (24 atoms, 45 k-points, bands at 3 k-points): 5.8 min on 16 vCPUs (AMD EPYC).", "Our DFT code, r²SCAN single point with band energies (24 atoms, 72 k-points, bands at 4 k-points): 13 s on 16 vCPUs (AMD EPYC).", "Our DFT code, r²SCAN DFPT Γ-point phonons, permittivity and Born charges with their ground state (24 atoms, 48 k-points, further k-points of its own for the field's response): 2.4 min on 16 vCPUs (AMD EPYC).", "pydefect, finite-size charge corrections, 14 runs: 2 to 4 s each on 4 vCPUs (AMD EPYC), summing to 42 s.", "Its runs, timed or not, include those on the perfect crystal, and any on an element, but not those behind its hull of competing phases."]}}